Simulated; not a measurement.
{"formula": "Li6AgU2N6", "space_group": "P-31c", "property": "orbital make-up of the electronic states", "method": {"name": "r²SCAN, with Löwdin's projections of the states", "program": "our DFT code", "known_error": "In our tests on 61 crystals, our DFT code and VASP agreed within 0.05 eV on a centre and 1 point on a share nine times in ten, but another choice of orbitals often changes a share by 10 to 60% of itself, and typically moves a centre by 0.1 eV, or by 0.3 for an early metal's d and 0.7 for a metal's p."}, "notes": ["Our DFT code projects the states on free atoms' orbitals, made orthogonal by Löwdin's method, and our own script averages over energy, so counts and shares are approximate.", "A shell's centre is the mean energy of the middle 80% of its filled states, over all its element's atoms, and its marks are the means around their 10% and 90% points. Its count includes its share of the bonds, so a formally empty shell has one too.", "What a shell has below the lowest energy that is counted, as in the 2s bands of N, O and F, is left out, so its count can be short.", "Energies are from the valence-band top, and states are counted down to −12 eV. A shell may have gaps between its marks, so its centre is a mean and needn't be a level. Weight in a distant band can pull a mark far out, and the centre too.", "In reality the 5f states of U are much changed by spin–orbit coupling and by correlation, which are left out, so their figures are only a rough guide.", "The shares of the highest filled and the lowest empty state are means over any states that are degenerate with them. Those within 0.3 eV can differ, since a flatter band nearby can outweigh that state.", "The rest of the states lies in shells that aren't named, such as most elements' outer s, or in no orbital, as between the atoms. Most metals' empty p shells aren't projected on, so their neighbours' counts and shares take in part of that weight.", "The d shell of U is wide enough to take in part of the neighbours' states, so its weight in the filled states can be too high.", "The remaining notes are on the crystal's structure and ground state.", "A partly filled 5f shell has several states in r²SCAN, and a calculation can end in one that is up to 0.1 eV per atom above the lowest, with another gap and another ranking of the magnetic orders. An order of the 5f electrons can distort a crystal far more here than it really does: in our tests it strained a cubic one by 3.5%. In our tests against measurement, r²SCAN bound U₂N₃ too strongly, by 0.12 to 0.15 eV per atom, though it had UN's formation energy right.", "The ground state's moments on uranium are the spins alone, without the orbital moments that spin–orbit coupling brings. The real moments on uranium, and their order, may be quite different, or they may vanish.", "r²SCAN can choose the wrong magnetic order, or give one to a crystal that really has none."], "values": {"filled_shells": {"Ag 4d": {"electrons_per_atom": 9.8, "centre_eV": -4.16, "lower_mark_eV": -4.9, "upper_mark_eV": -2.0}, "U 6d": {"electrons_per_atom": 2.0, "centre_eV": -3.94, "lower_mark_eV": -5.3, "upper_mark_eV": -2.3}, "U 5f": {"electrons_per_atom": 2.6, "centre_eV": -2.01, "lower_mark_eV": -3.7, "upper_mark_eV": -0.1}, "N 2p": {"electrons_per_atom": 4.1, "centre_eV": -3.04, "lower_mark_eV": -4.7, "upper_mark_eV": -1.5}}, "shares_within_0.3_eV_of_the_valence_band_top_percent": {"U 5f": 93, "N 2p": 5, "Ag 4d": 1, "the rest": 1}, "shares_within_0.3_eV_of_the_conduction_band_bottom_percent": {"U 5f": 96, "N 2p": 2, "the rest": 1}, "shares_of_the_highest_filled_state_percent": {"U 5f": 91, "N 2p": 7, "Ag 4d": 1, "the rest": 1}, "shares_of_the_lowest_empty_state_percent": {"U 5f": 97, "N 2p": 1, "the rest": 2}}, "structure": {"cell": {"a": 5.962, "c": 10.883}, "sites": [["Li", "12i", 0.0043, 0.3256, 0.0569], ["Ag", "2a", 0, 0, 0.25], ["U", "2c", "1/3", "2/3", 0.25], ["U", "2d", "2/3", "1/3", 0.25], ["N", "12i", 0.0069, 0.3777, 0.3647]], "relaxed_in": "r²SCAN", "starting_structure": "a calculated one, made by putting other elements into a structure from the Materials Project or the Crystallography Open Database and relaxing it with the learned potential PET-OMat"}, "ground_state": {"method": "r²SCAN", "program": "our DFT code", "energy_above_hull_meV_per_atom": null, "magnetic_order": "antiferromagnetic"}, "notes_on_the_results": {"notes": ["The remaining notes are on the crystal's structure and ground state.", "The crystal's structure is within 0.1 Å of space group P-31m.", "The crystal's relaxation began in space group P-31m with 15 atoms in the primitive cell, and didn't keep that symmetry.", "r²SCAN puts the filled 5f levels of uranium too high and the empty ones too low, so the real gap may be much wider than r²SCAN's. Spin–orbit coupling, which is left out, splits the 5f bands of uranium, and may change the band gap markedly.", "The f electrons can settle in several states here, and a plain start needn't reach the lowest. So after a first relaxation and search of the magnetic orders, our DFT code searched for it, on coarse settings and with no symmetry imposed. The r²SCAN structure and order were then found again, starting from that search's orbitals. A lower state may still exist, as in a larger cell. The crystal isn't compared with competing phases, since their orbitals weren't searched in that way. The ground state wasn't run with spin–orbit coupling, since such a run can't be started from chosen orbitals here."]}, "run_times": {"this_property": ["Our DFT code, r²SCAN single point with density of states (60 atoms, 45 k-points, 300-point k-mesh for the density of states, spin-polarised): 13 min on 16 vCPUs (Intel Xeon)."]}}